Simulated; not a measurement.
{"formula": "C6H5Ag2BrO5S", "space_group": "P2_1/c", "property": "relaxed structure and formation energy", "method": {"name": "r²SCAN+rVV10", "program": "dft", "known_error": "On molecular and organic crystals with hydrogen in our tests, none with a Hubbard U, it put 14 formation energies 0.1 eV per atom below their measured enthalpies, and made volumes 5% too small, on average. Its competing phases and elements may have used any of our builds. Put on one zero, their energies agreed within 0.13 meV per atom in nine of ten, but about one magnetic run in fifty ended in another state."}, "notes": ["The hull is built from a list of measured and predicted phases of these elements, in the same method. Most of those were relaxed by a learned potential and then loosely by DFT, which in a few left the potential's cell as it was.", "In our tests the cohesive energies of 22 transition metals missed by 0.4 eV per atom on average, and a compound carries its elements' errors in proportion.", "The formation energy leaves out zero-point energy, which matters with so much hydrogen.", "An organic compound can lie far above the hull and still keep, since its bonds change only over high barriers.", "The groups are judged by their atoms' distances, and leave out bonds to metals.", "A label such as Ag1 counts that element's sites, in the structure's order.", "Our list of phases has no other structure of this formula, so none was compared.", "r²SCAN+rVV10 puts Cu's and Ag's filled d levels too high, so such a compound's gap is typically 0.6 to 1.1 eV too narrow, and can close."], "values": {"formation_energy_eV_per_atom": -0.426, "energy_above_hull_meV_per_atom": 287, "cohesive_energy_eV_per_atom": 4.58, "band_gap_eV": 2.76, "gap_is_direct": true, "least_direct_gap_eV": 2.76, "density_g_per_cm3": 3.4, "volume_Å3_per_atom": 11.84, "magnetic_order": "none", "covalent_groups_of_non_metals_per_formula_unit": {"C6H3BrO4S": 1, "H2O": 1}, "dimensions_of_bonding": 2, "is_polar": false, "nearest_neighbours_Å": {"H–O": 0.98, "H–C": 1.08, "C–O": 1.32, "C–C": 1.38, "O–S": 1.46, "C–Br": 1.9, "Ag–O": 2.19, "Ag–C": 2.42}, "neighbours": {"Ag1": "2 C at 2.42 and 2.59 Å, 4 O at 2.44 to 2.56 Å and 1 Br at 2.90 Å [1 more C at 3.08 Å]", "Ag2": "4 O (2 at 2.19 to 2.21 and 2 at 2.75 to 2.82 Å, the nearest two 168° apart) and 1 Br at 3.08 Å", "H1, H2 and H3": "1 C at 1.08 to 1.09 Å", "H4 and H5": "1 O at 0.98 Å, facing 1 O at 1.77 to 1.83 Å (O–H···O 160 to 166°)", "C1 and C3": "1 H at 1.09 Å, 2 C at 1.40 to 1.41 Å (C–C–C 119 to 122°) and 1 Ag at 2.42 to 2.59 Å", "C2": "1 O at 1.32 Å and 2 C at 1.41 and 1.42 Å", "C4": "2 C at 1.39 and 1.42 Å (122° apart) and 1 S at 1.76 Å", "C5": "2 C at 1.38 and 1.40 Å (121° apart) and 1 Br at 1.90 Å", "C6": "1 H at 1.08 Å and 2 C at 1.38 and 1.39 Å (C–C–C 120°)", "O1": "1 C at 1.32 Å and 3 Ag (1 at 2.21, 1 at 2.44 and 1 at 2.50 Å)", "O2 and O3": "1 S at 1.47 to 1.48 Å and 2 Ag at 2.51 to 2.82 Å", "O4": "1 S at 1.46 Å", "O5": "2 H at 0.98 Å (109° apart) and 1 Ag at 2.19 Å", "S": "3 O (1 at 1.46, 1 at 1.47 and 1 at 1.48 Å) and 1 C at 1.76 Å", "Br": "1 C at 1.90 Å and 2 Ag at 2.90 and 3.08 Å"}, "shortest_distances_of_other_pairs_Å": {"Ag–S": 3.27, "Ag–Ag": 3.39}, "lowest_mixture_of_other_formulas": [{"formula": "H2O", "space_group": "R-3", "share_of_atoms": 0.375, "formation_energy_eV_per_atom": -1.067, "structure_is_from": "the Materials Project"}, {"formula": "C", "share_of_atoms": 0.237}, {"formula": "CO2", "space_group": "Pa-3", "share_of_atoms": 0.188, "formation_energy_eV_per_atom": -1.384, "structure_is_from": "the Materials Project"}, {"formula": "AgBr", "space_group": "Fm-3m", "share_of_atoms": 0.1, "formation_energy_eV_per_atom": -0.436, "structure_is_from": "the Materials Project"}, {"formula": "AgS2", "space_group": "Pa-3", "share_of_atoms": 0.05, "formation_energy_eV_per_atom": -0.093, "structure_is_by_analogy": true}, {"formula": "Ag2S", "space_group": "P2_1/c", "share_of_atoms": 0.05, "formation_energy_eV_per_atom": -0.107, "structure_is_from": "the Materials Project"}], "energy_above_that_mixture_meV_per_atom": 287}, "measured": ["Measured at 295 K: a = 9.737 Å, b = 11.322 Å, c = 9.459 Å and β = 101.22° (Deng et al., Organometallics, 2011; COD 4064278). The relaxed volume is 7.4% smaller. In the measured cell, the relaxed fractional coordinates put the farthest atom 0.37 Å from its measured place.", "Measured: volume 12.79 Å³/atom (295 K, diffraction)."], "structure": {"cell": {"a": 9.559, "b": 10.936, "c": 9.271, "beta": 102.21}, "sites": [["Ag", "4e", 0.0666, 0.1373, 0.4508], ["Ag", "4e", 0.2558, 0.6135, 0.891], ["H", "4e", 0.0052, 0.6958, 0.3659], ["H", "4e", 0.1336, 0.6623, 0.6243], ["H", "4e", 0.3721, 0.0339, 0.0322], ["H", "4e", 0.4596, 0.7213, 0.3721], ["H", "4e", 0.459, 0.1512, 0.6204], ["C", "4e", 0.0207, 0.6393, 0.5917], ["C", "4e", 0.0447, 0.0811, 0.8035], ["C", "4e", 0.0522, 0.1606, 0.0534], ["C", "4e", 0.1883, 0.0433, 0.8541], ["C", "4e", 0.1946, 0.123, 0.0961], ["C", "4e", 0.2623, 0.0642, 0.9983], ["O", "4e", 0.0266, 0.5627, 0.8327], ["O", "4e", 0.1952, 0.6344, 0.1672], ["O", "4e", 0.2971, 0.061, 0.6203], ["O", "4e", 0.4194, 0.5667, 0.3236], ["O", "4e", 0.4675, 0.6967, 0.916], ["S", "4e", 0.2819, 0.5299, 0.234], ["Br", "4e", 0.297, 0.1512, 0.2929]], "relaxed_in": "r²SCAN+rVV10", "before_relaxation": {"source": "a measured one from the Crystallography Open Database", "space_group": "P2_1/c", "cell": {"a": 9.737, "b": 11.322, "c": 9.459, "beta": 101.22}, "sites": [["Ag", "4e", 0.0515, 0.1315, 0.442], ["Ag", "4e", 0.2485, 0.6222, 0.8909], ["H", "4e", 0.0008, 0.6918, 0.3877], ["H", "4e", 0.1161, 0.6649, 0.6216], ["H", "4e", 0.3479, 0.0497, 0.0153], ["H", "4e", 0.451, 0.726, 0.379], ["H", "4e", 0.477, 0.167, 0.597], ["C", "4e", 0.0234, 0.6407, 0.595], ["C", "4e", 0.0424, 0.0875, 0.8006], ["C", "4e", 0.0456, 0.1581, 0.0452], ["C", "4e", 0.1843, 0.0539, 0.8459], ["C", "4e", 0.1858, 0.1245, 0.0856], ["C", "4e", 0.2547, 0.0724, 0.9873], ["O", "4e", 0.0277, 0.5689, 0.8326], ["O", "4e", 0.1998, 0.6252, 0.1788], ["O", "4e", 0.2733, 0.064, 0.6045], ["O", "4e", 0.416, 0.5378, 0.305], ["O", "4e", 0.4495, 0.7041, 0.9135], ["S", "4e", 0.2759, 0.516, 0.2255], ["Br", "4e", 0.2791, 0.1449, 0.28]]}}, "notes_on_the_results": {"notes": ["DFT reaches this structure both by itself and after a learned potential has taken the relaxation's first steps. No distortion of lower symmetry was looked for, except any that an order of spins or orbitals brings, so the crystal may be unstable against one.", "Its volume ends 7% smaller than in the measured structure from which it began. The calculation leaves out thermal and zero-point expansion.", "Through its 4 O and 1 Br, Ag1 shares a face with 1 Ag, edges with 2 Ag, and corners with 2 S. Through its 4 O and 1 Br, Ag2 shares a face with 1 Ag, and edges with 1 Ag and 1 S. Through its 3 O, S shares an edge with 1 Ag, and corners with 2 Ag. That count leaves out C.", "The strongest bonds, judged by their lengths, form layers, and the shortest contact between those is H–O at 1.83 Å. Between atoms other than H it is O–O at 2.77 Å.", "The formation energy is relative to fcc Ag, H₂ molecules, graphite, O₂ molecules, orthorhombic S₈ and solid Br₂.", "The relaxed crystal is itself among the listed phases, and the Materials Project or the COD lists a sample in its space group.", "No moments survive from a start with parallel spins.", "The band gap is direct, at the zone-boundary point k = (0.5, 0, 0). The valence bands are as high at Γ, to within 0.01 eV. Here k is in the reciprocal axes of the conventional cell."]}, "run_times": {"relaxation_and_ground_state": ["The learned potential PET-MAD, first guess at the structure, which DFT may not use (80 atoms): 21 s on 4 vCPUs (Intel Xeon).", "r²SCAN+rVV10 single point, 2 runs (80 atoms, spin-polarised): 4 s (12 k-points) and 4 s (8 k-points) on one H100 GPU.", "r²SCAN+rVV10 relaxation, 3 runs (80 atoms): from 4 s (40 k-points, 2 steps) to 8 s (12 k-points, 12 steps) on one H100 GPU, summing to 17 s.", "r²SCAN+rVV10 relaxation (80 atoms, 8 k-points, 9 steps): 98 s on 4 vCPUs (Intel Xeon 6975P-C).", "r²SCAN+rVV10 single point with band energies, 2 runs (80 atoms, 12 k-points): 32 s (bands at 22 k-points) and 39 s (bands at 55 k-points) on 16 vCPUs (AMD EPYC).", "Together these used 27 vCPU-minutes and 25 s of an H100."]}}